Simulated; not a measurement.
{"formula": "AsTeS2", "space_group": "P1", "property": "one free layer's structure and bands, and the energy to peel it off the crystal", "method": {"name": "r²SCAN+rVV10, with HSE06 for the gap that is marked so", "program": "dft", "known_error": "In our tests its exfoliation energies lay within the wide scatter of measurements for three crystals and 35% under the one measurement for a fourth, the gaps of 11 monolayers were on average a fifth narrower than tunnelling spectra give on a substrate (which itself narrows them), and the ionisation energies of three dichalcogenides were within 0.15 eV of the usual values on a substrate, so that with the narrow gaps their affinities came out 0.4 to 0.6 eV too large, while wide-gap BN's ionisation energy was 1.5 eV too small. Those tests were all without HSE06."}, "notes": ["Energies are for each Å² that the layer has in the crystal.", "Here k is in the reciprocal vectors of the layer's cell.", "The layer is polar, so its ionisation energies and affinities are for its lower face and then its upper one, by the heights in its structure.", "The layer's other figures leave out spin–orbit coupling.", "The shortest contact between the crystal's layers is Te–Te.", "The layer was relaxed with about 14 Å of vacuum between its images, keeping its symmetry, and wasn't tested for distortions or unstable vibrations. Its cell is converged to about 0.3% by its stress, with any steps made between relaxations in fixed cells.", "The space group and the ground state are the bulk crystal's, as are the sizes of the errors in the later notes, though their warnings about the method hold for the layer too.", "The remaining notes are on the crystal's structure and ground state.", "Without spin–orbit coupling, a narrow gap in r²SCAN+rVV10 of a compound of Sb, Te, Hg or Tl can be too wide as well as too narrow."], "caution": "Some of these results are doubtful; see the notes after them.", "structure": {"free_layer": {"layer_group_in_its_standard_setting": "p1", "cell": {"a": 4.909, "b": 9.106, "gamma": 105.13}, "columns": ["element", "x", "y", "height_Å"], "atoms": [["As", 0.6194, 0.1223, -1.194], ["As", 0.0647, 0.0077, 1.182], ["Te", 0.8389, 0.5373, -1.361], ["Te", 0.8764, 0.5914, 1.31], ["S", 0.4314, 0.324, -1.38], ["S", 0.1862, 0.9563, -0.919], ["S", 0.7915, 0.1734, 0.906], ["S", 0.6809, 0.8066, 1.38]], "relaxed_in": "r²SCAN+rVV10"}, "bulk_crystal": {"cell": {"a": 4.69, "b": 5.939, "c": 8.72, "alpha": 89.67, "beta": 103.2, "gamma": 80.16}, "sites": [["As", "1a", 0, 0, 0], ["As", "1a", 0.5466, 0.573, 0.9032], ["Te", "1a", 0.1505, 0.0388, 0.4336], ["Te", "1a", 0.3268, 0.5675, 0.4662], ["S", "1a", 0.1591, 0.5256, 0.7042], ["S", "1a", 0.2487, 0.6364, 0.0785], ["S", "1a", 0.5799, 0.934, 0.8266], ["S", "1a", 0.76, 0.0536, 0.1998]], "relaxed_in": "r²SCAN+rVV10", "starting_structure": "a calculated one from the Alexandria database"}}, "values": {"exfoliation_energy_meV_per_Å2": 15.5, "exfoliation_energy_meV_per_atom": 77, "layer_band_gap_eV": 2.24, "layer_gap_is_direct": null, "layer_least_direct_gap_eV": 2.33, "layer_least_direct_gap_at": "a point near k = (0.45, 0.09)", "layer_band_gap_hse06_eV": 2.85, "layer_band_gap_with_spin_orbit_eV": 2.21, "layer_ionisation_energy_eV": [5.45, 5.46], "layer_electron_affinity_eV": [3.21, 3.22], "layer_step_in_vacuum_level_eV": 0.01, "layer_magnetic_order": "none", "layer_thickness_between_outermost_nuclei_Å": 2.76, "layer_strain_when_freed_percent": {"least": 2.3, "greatest": 5.9}, "layer_spacing_in_the_crystal_Å": 5.85, "shortest_contact_between_layers_Å": 3.38}, "ground_state": {"method": "r²SCAN+rVV10", "program": "dft", "energy_above_hull_meV_per_atom": 63, "magnetic_order": "none"}, "notes_on_the_results": {"notes": ["The layer's gap comes out indirect, with its valence top at a point near k = (0.44, −0.67) and its conduction bottom at Γ, but by under 0.1 eV, too little for the method to settle.", "In HSE06, by the DFT code, at the same positions and without spin–orbit coupling or a dipole correction, the layer's gap is 2.85 eV, indirect by 0.10 eV. The crystal's gap in HSE06 is 1.51 eV.", "In the DFT code's r²SCAN+rVV10, with no dipole correction, the layer's gap is 2.21 eV with spin–orbit coupling and 2.24 eV without.", "The remaining notes are on the crystal's structure and ground state.", "The crystal's relaxation moved far from the starting structure.", "Started from a learned potential's guess instead, DFT relaxes the crystal into another form, with space group P1 and 28.97 Å³ per atom, which is 5 meV per atom lower."]}, "run_times": {"this_property": ["r²SCAN+rVV10 single point, 11 runs (8 atoms): from 23 s (75 k-points) to 52 s (15 k-points, cell with vacuum) on 4 vCPUs (AMD EPYC), summing to 6.0 min.", "r²SCAN+rVV10 relaxation in a fixed cell, 8 runs (8 atoms, 15 k-points, cell with vacuum): from 48 s (4 steps) to 1.9 min (5 steps) on 16 vCPUs, summing to 8.7 min.", "r²SCAN+rVV10 single point with band energies, 4 runs (8 atoms, 15 k-points, cell with vacuum): from 21 s to 68 s (both of those: bands at 71 k-points) on 16 vCPUs, summing to 2.5 min.", "r²SCAN+rVV10 single point with band energies, 2 runs (8 atoms, 15 k-points, bands at 15 k-points, cell with vacuum): 59 to 63 s each on 4 vCPUs (AMD EPYC).", "HSE06 single point with band energies (8 atoms, 12 k-points, bands at 6 k-points, cell with vacuum): 4.6 min on 32 vCPUs (AMD EPYC).", "HSE06 single point with band energies (8 atoms, 72 k-points, bands at 4 k-points): 3.4 min on 16 vCPUs (AMD EPYC).", "r²SCAN+rVV10+SOC single point with band energies (8 atoms, 12 k-points, bands at 14 k-points, cell with vacuum): 51 s on 16 vCPUs (AMD EPYC).", "Together these used 7.1 vCPU-hours."]}}